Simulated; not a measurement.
{"formula": "LaIrF7", "space_group": "P2_1/c", "property": "electric field gradients and quadrupole couplings", "method": {"name": "r²SCAN", "program": "dft", "known_error": "These runs use the DFT code's usual PAW data, as the ground state did."}, "notes": ["The gradients are for atoms at rest. Vzz is the tensor's principal value of largest size. A coupling is the size of eQVzz/h, for the isotope's tabulated quadrupole moment Q (Stone, IAEA, INDC(NDS)-0833, 2021). A site's number counts its element's sites in the structure's order.", "Spin–orbit coupling is left out, which can move the gradients at and beside Ir. In our tests it moved some heavy elements' by next to nothing, and Bi's in Bi₂Se₃ by over half.", "The gradients are those of the magnetic state, whose order, uneven filling of the orbitals or slight distortion can give a site a gradient or an asymmetry that the structure's symmetry forbids. Where it makes a site's atoms differ, the largest is given. An NQR line leaves out the hyperfine field of that order, which would split it.", "The gradient at Ir depends on how its open d shell is filled, which spin–orbit coupling, left out here, can change. In our tests on four salts of Fe with nearly degenerate d orbitals, the splittings were mostly 1.6 to 3 times too large.", "The remaining notes are on the crystal's structure and ground state.", "The magnetic orders were compared without spin–orbit coupling, which is strong on Ir, and can change which is lowest.", "r²SCAN can choose the wrong magnetic order, or give one to a crystal that really has none."], "caution": "The crystal's structure or ground state is in some doubt; see the notes after the results.", "structure": {"cell": {"a": 9.299, "b": 5.6, "c": 12.555, "beta": 118.55}, "sites": [["La", "4e", 0.1906, 0.2463, 0.2663], ["Ir", "4e", 0.2725, 0.7454, 0.0429], ["F", "4e", 0.0379, 0.7424, 0.9513], ["F", "4e", 0.0395, 0.6046, 0.7323], ["F", "4e", 0.2575, 0.5566, 0.1699], ["F", "4e", 0.2683, 0.0301, 0.1267], ["F", "4e", 0.2901, 0.5617, 0.4178], ["F", "4e", 0.2814, 0.0433, 0.4625], ["F", "4e", 0.4927, 0.2342, 0.3639]], "relaxed_in": "r²SCAN", "starting_structure": "a guess, made by putting other elements into another crystal's structure, and relaxing or resizing it with learned potentials"}, "values": {"sites": {"La": {"Vzz_1e21_V_per_m2": -10.4, "asymmetry": 0.59, "isotope": "139La", "quadrupole_coupling_size_MHz": 51.6, "highest_NQR_line_MHz": 10.7}, "Ir": {"Vzz_1e21_V_per_m2": -43.6, "asymmetry": 0.04, "Vzz_axis": "towards a neighbouring F", "isotope": "191Ir", "quadrupole_coupling_size_MHz": 860, "highest_NQR_line_MHz": 430}, "F1": {"Vzz_1e21_V_per_m2": 17.0, "asymmetry": 0.39}, "F2": {"Vzz_1e21_V_per_m2": 3.55, "asymmetry": 0.63}, "F3": {"Vzz_1e21_V_per_m2": 17.9, "asymmetry": 0.01}, "F4": {"Vzz_1e21_V_per_m2": 17.1, "asymmetry": 0.35}, "F5": {"Vzz_1e21_V_per_m2": 18.8, "asymmetry": 0.06}, "F6": {"Vzz_1e21_V_per_m2": 16.8, "asymmetry": 0.34}, "F7": {"Vzz_1e21_V_per_m2": 17.3, "asymmetry": 0.39}}}, "ground_state": {"method": "r²SCAN", "program": "dft", "energy_above_hull_meV_per_atom": 0, "magnetic_order": "antiferromagnetic", "kind_of_order_is_decided_in_this_method": false}, "notes_on_the_results": {"notes": ["Among the atoms of Ir, Vzz lies along 2 different directions.", "By Löwdin's projections in the DFT code, Ir's d orbitals hold 6.68 electrons, and dxy + dx²−y² − (dxz + dyz)/2 − dz² is −0.66, with z along the axis of Vzz. These counts move charge from anions to cations, so they compare only between sites with like neighbours, and to about 0.03 electron. A positive imbalance makes Vzz more positive, but uneven p orbitals, which aren't counted, often outweigh it.", "The gradient at Ir is less sure than the known error says.", "The remaining notes are on the crystal's structure and ground state.", "The magnetic order is undecided, since the lowest states are too close to rank with confidence.", "The gap depends on the order: in r²SCAN and on the same k-points, another state, with a net moment of 0.5 μB per formula unit, has a gap that is 0.11 eV narrower.", "Without a U, the gap in r²SCAN of a compound with moments on an open d shell can be several times too narrow.", "We don't give the band gap with spin–orbit coupling, which is in doubt."]}, "run_times": {"this_property": ["r²SCAN single point with electric field gradients (36 atoms, 72 k-points, spin-polarised): 2.4 min on 16 vCPUs (Intel Xeon).", "r²SCAN single point (36 atoms, 72 k-points, spin-polarised): 2.4 min on 16 vCPUs (AMD EPYC).", "Together these used 75 vCPU-minutes."]}}